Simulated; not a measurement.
{"formula": "YMgAu", "space_group": "P-62m", "property": "plasma frequency and Fermi velocity", "method": {"name": "r²SCAN", "program": "The DFT code and BoltzTraP2 26.3.1", "known_error": "In our tests on 28 metals, its plasma frequencies missed the measured ones by 13% in the median and were mostly too high, most of all in the magnets Fe and FeSn, at 1.7 and 2.6 times the measured."}, "notes": ["BoltzTraP2 interpolated the bands from 228 irreducible k-points. The sums over the Fermi surface are at 300 K, without spin–orbit coupling. The plasma frequency is Drude's, unscreened. All electrons are taken to have one mean free path λ, which isn't calculated. Correlations that make electrons heavier are left out."], "structure": {"cell": {"a": 7.573, "c": 4.102}, "sites": [["Y", "3f", 0.4113, 0, 0], ["Mg", "3g", 0.7546, 0, 0.5], ["Au", "1a", 0, 0, 0], ["Au", "2d", "1/3", "2/3", 0.5]], "relaxed_in": "r²SCAN", "starting_structure": "a calculated one from the Materials Project"}, "values": {"plasma_frequency_eV": 3.91, "rms_fermi_velocity_1e5_m_per_s": 4.38, "resistivity_times_mean_free_path_1e-16_ohm_m2": 15.6, "lowest_plasma_frequency_eV": 3.21, "highest_plasma_frequency_eV": 5.02, "resistivity_times_mean_free_path_along_best_axis_1e-16_ohm_m2": 9.04, "resistivity_times_mean_free_path_along_worst_axis_1e-16_ohm_m2": 24.7}, "ground_state": {"method": "r²SCAN", "program": "dft", "energy_above_hull_meV_per_atom": 0, "magnetic_order": "none"}, "notes_on_the_results": {"notes": ["The plasma frequency is 3.21 eV in the ab plane and 5.02 along c, with a root mean square of 3.91. On their own k-mesh, these sums have 0.69 states per eV and atom at the Fermi level.", "The resistivity times λ is 24.7 × 10⁻¹⁶ Ω m² in the ab plane and 9.04 along c, with a harmonic mean of 15.6."]}, "run_times": {"this_property": ["r²SCAN single point with band energies (9 atoms, 270 k-points, bands at 42 k-points): 30 s on 4 vCPUs (AMD EPYC).", "r²SCAN single point with band energies, 4 runs (9 atoms, 270 k-points): from 10 s (bands at 108 k-points) to 27 s (bands at 320 k-points) on 16 vCPUs (AMD EPYC), summing to 81 s.", "BoltzTraP2, band interpolation and Boltzmann transport, 3 runs (9 atoms, 6 bands): from 4 s (42 irreducible k-points) to 8 s (228 irreducible k-points) on 4 vCPUs (AMD EPYC), summing to 18 s.", "Together these used 25 vCPU-minutes."]}}